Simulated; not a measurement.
{"formula": "MgMo3Se4", "space_group": "P-1", "property": "relaxed structure and formation energy", "method": {"name": "r²SCAN", "program": "dft", "known_error": "On compounds other than oxides and halides in our tests, it missed measured formation enthalpies by 0.06 eV per atom and volumes by 1.6% on average. Its competing phases and elements may have used any of our builds. Put on one zero, their energies agreed within 0.13 meV per atom in nine of ten, but about one magnetic run in fifty ended in another state."}, "notes": ["The hull is built from a list of measured and predicted phases of these elements, in the same method. Most of those were relaxed by a learned potential and then loosely by DFT, which in a few left the potential's cell as it was.", "In our tests the cohesive energies of 22 transition metals missed by 0.4 eV per atom on average, and a compound carries its elements' errors in proportion.", "A label such as Mg1 counts that element's sites, in the structure's order.", "The formation energy is relative to hcp Mg, bcc Mo and trigonal Se.", "The gap in r²SCAN is typically 20 to 30% too narrow, by our tests."], "structure": {"cell": {"a": 6.933, "b": 7.013, "c": 6.989, "alpha": 83.28, "beta": 91.98, "gamma": 82.85}, "sites": [["Mg", "1a", 0, 0, 0], ["Mg", "1f", 0.5, 0, 0.5], ["Mo", "2i", 0.043, 0.7526, 0.4156], ["Mo", "2i", 0.0779, 0.5317, 0.7541], ["Mo", "2i", 0.2551, 0.4176, 0.4508], ["Se", "2i", 0.1447, 0.1236, 0.2962], ["Se", "2i", 0.2168, 0.632, 0.1136], ["Se", "2i", 0.2872, 0.1921, 0.786], ["Se", "2i", 0.37, 0.6906, 0.6315]], "relaxed_in": "r²SCAN", "before_relaxation": {"source": "a calculated one from the Alexandria database", "space_group": "P-1", "cell": {"a": 9.24, "b": 9.326, "c": 9.733, "alpha": 67.01, "beta": 67, "gamma": 65.37}, "sites": [["Mg", "2i", 0.2463, 0.2527, 0.249], ["Mg", "2i", 0.2526, 0.2484, 0.7489], ["Mo", "2i", 0.0545, 0.8615, 0.1875], ["Mo", "2i", 0.1427, 0.8247, 0.4333], ["Mo", "2i", 0.1862, 0.5579, 0.3567], ["Mo", "2i", 0.3134, 0.9423, 0.1433], ["Mo", "2i", 0.3571, 0.6753, 0.0667], ["Mo", "2i", 0.4452, 0.6385, 0.3126], ["Se", "2i", 0.0124, 0.1183, 0.2674], ["Se", "2i", 0.0969, 0.5961, 0.1166], ["Se", "2i", 0.1135, 0.262, 0.5332], ["Se", "2i", 0.2285, 0.9621, 0.9048], ["Se", "2i", 0.2713, 0.5376, 0.5953], ["Se", "2i", 0.3869, 0.2378, 0.9668], ["Se", "2i", 0.4022, 0.9047, 0.3831], ["Se", "2i", 0.4868, 0.3818, 0.2328]]}}, "values": {"formation_energy_eV_per_atom": -0.792, "energy_above_hull_meV_per_atom": 0, "cohesive_energy_eV_per_atom": 4.38, "band_gap_eV": 1.38, "gap_is_direct": false, "least_direct_gap_eV": 1.5, "density_g_per_cm3": 6.24, "volume_Å3_per_atom": 20.9, "magnetic_order": "none", "dimensions_of_bonding": 3, "is_polar": false, "nearest_neighbours_Å": {"Mg–Se": 2.54, "Mo–Se": 2.56, "Mo–Mo": 2.59}, "neighbours": {"Mg1": "6 Se (2 at 2.56, 2 at 2.83 and 2 at 2.90 Å) and 2 Mo at 3.19 Å [MgSe₆ octahedron, uneven bonds, angles 80 to 100°]", "Mg2": "6 Se (2 at 2.54, 2 at 2.79 and 2 at 2.89 Å) [MgSe₆ octahedron, uneven bonds, angles 80 to 100°]", "Mo1": "4 Mo (1 at 2.59, 1 at 2.64 and 2 at 2.66 Å), 5 Se (2 at 2.61, 2 at 2.64 and 1 at 2.82 Å) and 1 Mg at 3.19 Å", "Mo2 and Mo3": "5 Se at 2.56 to 2.85 Å and 4 Mo at 2.59 to 2.66 Å", "Se1": "2 Mg at 2.56 and 2.79 Å and 4 Mo at 2.61 to 2.82 Å", "Se2": "4 Mo at 2.61 to 2.85 Å and 1 Mg at 2.83 Å", "Se3": "3 Mo (2 at 2.61 and 1 at 2.65 Å) and 2 Mg at 2.89 and 2.90 Å", "Se4": "1 Mg at 2.54 Å and 4 Mo at 2.56 to 2.72 Å"}, "shortest_distances_of_other_pairs_Å": {"Mg–Mo": 3.17}, "lowest_mixture_of_other_formulas": [{"formula": "MoSe2", "space_group": "R3m", "share_of_atoms": 0.562, "formation_energy_eV_per_atom": -0.749, "structure_is_from": "the Materials Project"}, {"formula": "MgSe", "space_group": "P6_3mc", "share_of_atoms": 0.25, "formation_energy_eV_per_atom": -1.473, "structure_is_from": "the Materials Project"}, {"formula": "Mo", "share_of_atoms": 0.188}], "energy_above_that_mixture_meV_per_atom": -2}, "notes_on_the_results": {"notes": ["DFT reaches this structure both by itself and after a learned potential has taken the relaxation's first steps. No distortion of lower symmetry was looked for, except any that an order of spins or orbitals brings, so the crystal may be unstable against one.", "The crystal's relaxation began in space group P-1 with 32 atoms in the primitive cell, and ended within 0.03 Å of a smaller cell in that group.", "Through its 6 Se, each Mg shares faces with 2 Mo, edges with 4 Mo, and corners with 4 Mg (Mg–Se–Mg 120 to 129°) and 8 Mo. Through its 5 Se, Mo1 shares a face with 1 Mg, edges with 2 Mg and 5 Mo, and corners with 1 Mg and 4 Mo (Mo–Se–Mo 130 to 139°). Through its 5 Se, Mo2 shares edges with 2 Mg and 5 Mo, and corners with 3 Mg and 4 Mo (Mo–Se–Mo 128 to 138°). Through its 5 Se, Mo3 shares a face with 1 Mg, edges with 5 Mo, and corners with 4 Mg and 4 Mo (Mo–Se–Mo 128 to 139°).", "The MgSe in the mixture lies 11 meV per atom below a measured form, which is in space group Fm-3m (COD 9008673).", "No moments survive from a start with parallel spins.", "The band gap is indirect, from a point near k = (0.45, −0.1, 0.25) to a point near k = (−0.22, 0.44, 0.17). The least direct gap lies at a point near k = (0.48, −0.01, 0.3). Here k is in the reciprocal axes of the conventional cell."]}, "run_times": {"relaxation_and_ground_state": ["The learned potential PET-MAD, first guess at the structure, which DFT may not use (32 atoms): 17 s on 4 vCPUs (AMD EPYC).", "r²SCAN single point, 4 runs: from 12 s (16 atoms, 120 k-points) to 77 s (32 atoms, 3×3×3 k-mesh, spin-polarised) on 16 vCPUs, summing to 2.5 min.", "r²SCAN relaxation, 4 runs: from 9 s (16 atoms, 36 k-points, 2 steps) to 44 s (32 atoms, 60 k-points, 2 steps) on 16 vCPUs, summing to 1.8 min.", "r²SCAN single point with band energies, 3 runs (16 atoms, 36 k-points): from 9 s (bands at 75 k-points) to 29 s (bands at 132 k-points) on 16 vCPUs, summing to 56 s.", "r²SCAN single point with band energies (16 atoms, 36 k-points, bands at 15 k-points): 39 s on 4 vCPUs (Intel Xeon).", "Together these used 87 vCPU-minutes."]}}